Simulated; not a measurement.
{"material": "amorphous SiO₂/largely crystalline HfO₂ with an oxide layer of 50% Ga and 50% Sn", "family": "dipole layers between amorphous silica and largely crystalline hafnia", "design": {"dopant": "Sn", "codopant": "Ga", "share": 50}, "added_cations_1e14_per_cm2": {"Ga": 3.63, "Sn": 3.63}, "method": "Learned potentials made this structure. NEP89 quenched the two films, and PET-MAD relaxed them, and then, with every mass set to 25 u, melted the middle of the stack at 5000 K, held it at 3200 K for 4.5 ps, cooled it to 1400 K in 9 ps and then to 100 K, and relaxed it. r²SCAN at 500 eV (PAW, Γ point, dipole correction) then relaxed it for up to 12 steps, towards 0.12 eV/Å. Atoms tagged 0 stayed where the potentials put them, and those tagged 2 moved as one body. The undoped stacks' and crystalline oxides' values were calculated beforehand in the DFT code, with the same PAW files. A threshold shift is the vacuum step of a blank, which is the same stack with a layer of HfO₂, less this stack's.", "check_against_measurements": "This method missed its check: for six elements, differences between mean shifts were 0.32 V off, where 0.25 was allowed and predicting no change gives 0.44. That supports a large change's direction, and not its size. The other quantities are unchecked. No measured shift was compared for Ga. No measured shift was compared for Sn.", "limits": "There is no silicon channel, gate metal or fixed charge, and the layer was put at the interface by hand. The potentials have no explicit long-range electrostatics. PET-MAD's energies favour large dipoles more than r²SCAN's do, so it probably exaggerates differences between layers. The slab's free faces can set its gap. The melt's height is fixed by an assumed volume for each oxide, which the added thickness mostly repeats.", "note": "This is one small glass. Its step scatters from glass to glass by 0.6 to 1.2 V, depending on the layer, so only the mean of many is a prediction. A state's shares are as the DFT code divides it among the atoms, and another division would give other shares.", "zero_of_the_shifts": "The blank only adds HfO₂ to HfO₂, which should shift nothing, yet its vacuum step lies 0.26 ± 0.05 V from that of the stack with no layer, for an unknown cause. So the zero of these shifts is unsure by about that much, and those from the blank were mostly more negative than the measured ones.", "threshold_shift_of_all_cells_V": {"mean": 0.035, "standard_error": 0.071, "cells": 122, "mean_from_the_stack_with_no_layer": 0.296}, "r2SCAN": {"vacuum_step_hafnia_less_silica_eV": -1.313, "slab_gap_eV": 2.976, "highest_filled_state_shares": {"Si": 0.0, "O": 0.94, "Hf": 0.05, "Ga": 0.0, "Sn": 0.0}, "lowest_empty_state_shares": {"Si": 0.02, "O": 0.58, "Hf": 0.06, "Ga": 0.05, "Sn": 0.29}, "threshold_shift_V": -0.288, "largest_force_left_eV_per_angstrom": 0.362, "dopants": {"Ga": {"effective_coordination_number": 4.07, "oxygen_bond_angstrom": 1.881, "share_of_its_oxygens_on_Si": 0.25, "share_of_its_oxygens_on_Hf": 0.62}, "Sn": {"effective_coordination_number": 4.4, "oxygen_bond_angstrom": 1.994, "share_of_its_oxygens_on_Si": 0.28, "share_of_its_oxygens_on_Hf": 0.5}}, "Si_O_Si_bridges": 42, "oxygens_on_one_Si": 12, "O_O_bonds": 0}, "structure_from_the_learned_potentials": {"cell_angstrom": [10.5, 10.5, 29.0], "elements": "Si Si Si Si O Si O O O O O O O O Si O Si O O O O Si Si O Si O Si Si O Si O Si O O Si O O Si Si O Si O O O Si O Si O O O O O O O O Si O O O Si O O O O O O Si O O O Si O O O O Hf Hf Hf O O Hf O Hf O Hf O O Hf O O Hf Hf O O Hf Hf O O Hf Hf O O O O Hf O O Hf O Hf O O Hf O O O O O O O Hf O O O O Hf Hf O O O O O Hf Hf O O O O O O O O Hf Hf Ga Sn Sn Ga O O O O O O O O O O O Ga Sn Sn O O Ga O", "tags": "1011010101001010100110011001000000101001000111001101111100101101010111101222222221111221111221211111112211122121212122121112112122111222121222221111111111111111111111", "positions_angstrom": [[4.278, 1.238, 10.699], [0.029, 0.477, 6.175], [1.953, 3.826, 13.7], [1.354, 1.132, 9.834], [0.359, 4.674, 5.536], [9.265, 2.57, 10.997], [9.82, 3.483, 7.558], [8.582, 1.242, 11.634], [0.684, 6.24, 7.746], [7.117, 9.475, 11.913], [0.181, 1.954, 5.524], [3.672, 9.9, 7.827], [10.247, 7.643, 9.942], [10.15, 7.222, 5.547], [4.454, 3.912, 9.446], [7.643, 7.976, 5.625], [10.302, 6.234, 9.108], [6.54, 6.491, 7.423], [8.519, 3.264, 5.255], [5.018, 0.051, 9.862], [1.472, 8.091, 12.037], [5.299, 6.483, 8.435], [2.772, 0.63, 7.226], [1.771, 4.78, 12.366], [8.42, 10.156, 11.31], [7.267, 3.893, 7.477], [9.726, 9.904, 8.696], [2.102, 5.165, 10.826], [4.418, 3.445, 7.926], [9.18, 8.419, 6.051], [9.658, 9.838, 5.376], [4.358, 3.107, 6.356], [4.987, 6.878, 5.344], [2.139, 1.494, 8.454], [5.121, 8.087, 16.282], [1.559, 10.446, 6.384], [4.724, 0.884, 12.207], [0.732, 6.16, 6.116], [6.57, 6.749, 5.835], [5.241, 7.994, 9.049], [3.713, 6.039, 6.007], [9.44, 8.628, 7.67], [3.912, 6.239, 7.611], [4.965, 2.65, 10.322], [4.268, 9.279, 9.175], [3.064, 6.455, 10.888], [8.556, 4.02, 8.432], [9.779, 0.637, 7.62], [0.612, 9.9, 16.406], [4.53, 6.787, 15.577], [2.232, 6.563, 5.614], [0.283, 2.187, 10.464], [5.366, 5.268, 9.527], [9.704, 9.36, 11.911], [8.4, 3.082, 9.719], [10.427, 7.967, 11.562], [7.074, 5.351, 5.184], [8.817, 5.601, 8.755], [9.142, 3.751, 12.078], [9.993, 3.36, 5.947], [0.644, 5.291, 10.137], [2.662, 1.088, 10.796], [3.708, 4.437, 5.659], [0.59, 10.204, 9.567], [3.584, 1.677, 6.267], [9.695, 6.762, 12.329], [7.146, 3.866, 5.853], [2.938, 4.099, 9.974], [3.003, 8.88, 10.077], [8.462, 10.002, 9.684], [2.972, 7.988, 11.424], [5.812, 2.971, 5.622], [9.551, 0.289, 18.192], [0.689, 6.616, 23.763], [7.692, 6.616, 23.756], [4.192, 10.497, 22.285], [5.941, 2.662, 23.386], [7.691, 10.499, 22.287], [5.941, 4.132, 21.993], [9.443, 6.66, 21.8], [9.44, 2.661, 23.392], [5.632, 0.259, 17.982], [4.037, 9.463, 18.552], [9.319, 2.917, 17.847], [0.636, 9.458, 18.507], [5.942, 6.66, 21.8], [9.442, 4.132, 22.002], [4.413, 4.204, 18.656], [0.767, 5.475, 19.883], [4.273, 2.761, 20.062], [6.224, 0.298, 16.025], [7.692, 5.247, 22.283], [7.687, 3.809, 23.813], [4.178, 5.487, 20.212], [0.692, 5.249, 22.288], [2.769, 5.934, 16.058], [6.013, 2.936, 18.106], [2.455, 0.458, 18.151], [7.649, 4.175, 18.549], [2.46, 1.776, 19.762], [7.729, 2.812, 19.979], [0.948, 5.128, 16.901], [2.438, 1.412, 21.803], [2.44, 9.385, 22.002], [9.366, 1.573, 19.727], [0.731, 0.289, 20.156], [2.301, 10.067, 13.988], [0.689, 10.499, 22.289], [5.943, 1.409, 21.803], [5.971, 6.962, 19.665], [2.437, 6.663, 21.805], [6.482, 8.836, 15.843], [4.191, 5.248, 22.284], [6.053, 5.45, 18.26], [4.193, 6.614, 23.758], [5.326, 7.949, 17.899], [9.44, 9.384, 21.997], [4.192, 3.807, 23.811], [4.18, 0.267, 20.143], [5.942, 9.381, 21.996], [6.018, 1.484, 19.669], [7.673, 0.35, 20.176], [0.669, 2.779, 19.606], [0.691, 1.366, 23.764], [9.183, 5.51, 18.07], [9.333, 6.945, 19.659], [2.441, 2.661, 23.389], [3.203, 5.783, 17.993], [7.69, 9.058, 23.813], [0.688, 9.059, 23.814], [2.796, 3.101, 18.028], [4.159, 8.053, 20.035], [2.428, 6.862, 19.687], [2.44, 7.911, 23.39], [4.192, 9.056, 23.812], [0.691, 3.809, 23.816], [7.659, 7.968, 19.652], [7.691, 1.366, 23.762], [0.584, 8.035, 20.005], [4.19, 1.365, 23.758], [2.441, 4.134, 22.0], [9.44, 1.412, 21.806], [5.942, 7.91, 23.386], [9.44, 7.91, 23.386], [2.013, 9.144, 15.48], [9.878, 1.208, 16.448], [3.616, 0.981, 13.928], [0.357, 4.225, 18.432], [1.045, 2.087, 15.962], [7.74, 5.46, 20.175], [5.386, 10.456, 14.241], [2.33, 8.325, 18.218], [9.866, 7.926, 17.787], [0.44, 3.919, 14.277], [8.959, 5.905, 14.953], [4.164, 1.578, 15.782], [8.039, 1.023, 15.773], [1.408, 7.342, 15.488], [3.859, 9.212, 16.3], [2.632, 1.786, 16.758], [10.084, 6.527, 16.412], [9.764, 5.115, 13.305], [2.542, 2.437, 13.207], [2.952, 4.471, 14.798], [5.503, 9.642, 12.573], [4.212, 8.387, 12.367]]}, "structure_after_r2SCAN": {"cell_angstrom": [10.5, 10.5, 29.0], "elements": "Si Si Si Si O Si O O O O O O O O Si O Si O O O O Si Si O Si O Si Si O Si O Si O O Si O O Si Si O Si O O O Si O Si O O O O O O O O Si O O O Si O O O O O O Si O O O Si O O O O Hf Hf Hf O O Hf O Hf O Hf O O Hf O O Hf Hf O O Hf Hf O O Hf Hf O O O O Hf O O Hf O Hf O O Hf O O O O O O O Hf O O O O Hf Hf O O O O O Hf Hf O O O O O O O O Hf Hf Ga Sn Sn Ga O O O O O O O O O O O Ga Sn Sn O O Ga O", "tags": "1011010101001010100110011001000000101001000111001101111100101101010111101222222221111221111221211111112211122121212122121112112122111222121222221111111111111111111111", "positions_angstrom": [[4.173, 1.209, 10.862], [0.029, 0.477, 6.175], [1.924, 3.504, 13.788], [1.32, 1.128, 9.82], [0.359, 4.674, 5.536], [9.243, 2.549, 11.004], [9.82, 3.483, 7.558], [8.564, 1.212, 11.62], [0.684, 6.24, 7.746], [6.992, 9.556, 11.888], [0.181, 1.954, 5.524], [3.672, 9.9, 7.827], [10.21, 7.571, 9.995], [10.15, 7.222, 5.547], [4.441, 3.884, 9.453], [7.643, 7.976, 5.625], [10.324, 6.183, 9.133], [6.54, 6.491, 7.423], [8.519, 3.264, 5.255], [4.858, -0.024, 10.035], [1.398, 8.187, 12.035], [5.299, 6.483, 8.435], [2.772, 0.63, 7.226], [1.908, 4.276, 12.341], [8.347, 10.133, 11.297], [7.267, 3.893, 7.477], [9.726, 9.904, 8.696], [2.075, 5.01, 10.911], [4.418, 3.445, 7.926], [9.18, 8.419, 6.051], [9.658, 9.838, 5.376], [4.358, 3.107, 6.356], [4.987, 6.878, 5.344], [2.139, 1.494, 8.454], [4.947, 7.479, 16.598], [1.559, 10.446, 6.384], [4.532, 0.863, 12.417], [0.732, 6.16, 6.116], [6.57, 6.749, 5.835], [5.242, 7.998, 9.048], [3.713, 6.039, 6.007], [9.44, 8.628, 7.67], [3.912, 6.239, 7.611], [4.859, 2.61, 10.397], [4.2, 9.233, 9.2], [2.941, 6.338, 11.181], [8.556, 4.02, 8.432], [9.779, 0.637, 7.62], [0.458, 9.279, 16.77], [4.33, 6.19, 15.903], [2.232, 6.563, 5.614], [0.232, 2.177, 10.411], [5.356, 5.253, 9.53], [9.548, 9.253, 11.939], [8.375, 3.127, 9.754], [10.369, 7.911, 11.609], [7.074, 5.351, 5.184], [8.817, 5.601, 8.755], [9.184, 3.67, 12.16], [9.993, 3.36, 5.947], [0.626, 5.229, 10.203], [2.559, 1.083, 10.86], [3.708, 4.437, 5.659], [0.582, 10.183, 9.572], [3.584, 1.677, 6.267], [9.784, 6.672, 12.458], [7.146, 3.866, 5.853], [2.913, 4.133, 9.876], [2.929, 8.667, 10.001], [8.448, 9.989, 9.673], [2.88, 7.933, 11.449], [5.812, 2.971, 5.622], [9.385, -0.423, 18.569], [0.533, 5.788, 24.119], [7.537, 5.787, 24.112], [4.036, 9.668, 22.642], [5.785, 1.833, 23.742], [7.536, 9.67, 22.643], [5.786, 3.304, 22.35], [9.288, 5.832, 22.157], [9.285, 1.833, 23.749], [5.432, -0.419, 18.304], [3.884, 8.736, 18.901], [9.278, 2.25, 18.262], [0.46, 8.696, 18.86], [5.787, 5.831, 22.156], [9.286, 3.304, 22.358], [4.218, 3.476, 18.97], [0.604, 4.67, 20.103], [4.08, 1.968, 20.317], [5.948, -0.251, 16.328], [7.536, 4.418, 22.639], [7.532, 2.981, 24.17], [3.978, 4.678, 20.55], [0.536, 4.42, 22.645], [2.58, 5.289, 16.319], [5.842, 2.219, 18.423], [2.316, -0.221, 18.484], [7.494, 3.443, 18.859], [2.272, 0.985, 20.161], [7.557, 2.026, 20.276], [0.761, 4.466, 17.206], [2.282, 0.584, 22.16], [2.285, 8.556, 22.358], [9.202, 0.836, 20.119], [0.6, -0.545, 20.518], [2.167, 9.591, 14.4], [0.534, 9.671, 22.645], [5.788, 0.581, 22.159], [5.803, 6.22, 20.014], [2.282, 5.835, 22.161], [6.217, 8.314, 16.056], [4.036, 4.419, 22.641], [5.856, 4.714, 18.649], [4.037, 5.785, 24.115], [5.227, 7.288, 18.203], [9.285, 8.555, 22.353], [4.036, 2.978, 24.168], [4.023, -0.531, 20.516], [5.786, 8.553, 22.352], [5.868, 0.724, 20.008], [7.499, -0.429, 20.534], [0.506, 1.975, 20.124], [0.535, 0.538, 24.12], [8.773, 4.918, 18.214], [9.171, 6.131, 19.96], [2.286, 1.832, 23.745], [3.053, 5.066, 18.265], [7.534, 8.229, 24.17], [0.532, 8.23, 24.17], [2.385, 2.466, 18.417], [4.006, 7.263, 20.351], [2.255, 6.103, 20.014], [2.284, 7.083, 23.746], [4.036, 8.228, 24.169], [0.536, 2.981, 24.172], [7.511, 7.172, 20.05], [7.536, 0.538, 24.119], [0.427, 7.22, 20.35], [4.035, 0.536, 24.114], [2.286, 3.305, 22.356], [9.285, 0.584, 22.163], [5.786, 7.081, 23.742], [9.285, 7.082, 23.743], [1.877, 8.552, 15.822], [9.659, 0.507, 16.838], [3.383, 0.58, 14.197], [0.477, 3.319, 18.721], [0.738, 1.52, 16.32], [7.647, 4.634, 20.513], [5.234, 10.177, 14.419], [2.175, 7.62, 18.581], [9.728, 7.208, 18.133], [0.498, 3.983, 14.428], [8.833, 5.64, 15.086], [3.876, 1.045, 16.128], [7.799, 0.428, 16.197], [1.28, 6.75, 15.825], [3.693, 8.609, 16.661], [2.321, 1.102, 17.101], [9.881, 5.822, 16.732], [9.704, 5.028, 13.426], [2.117, 1.926, 13.56], [3.002, 3.99, 14.902], [5.416, 9.642, 12.643], [4.109, 8.426, 12.351]]}, "run_times": ["melt and quench of 2 cells with the learned potential PET-MAD, 64 runs (166 atoms): 2,485 to 5,979 s each on 4 vCPUs (AMD EPYC, Intel Xeon).", "r²SCAN relaxation, 128 runs (166 atoms): 150 to 1,558 s each on 16 vCPUs (AMD EPYC, Intel Xeon).", "HSE06 single point, 4 runs (166 atoms): 434 to 637 s each on 16 vCPUs (AMD EPYC)."]}